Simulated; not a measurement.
{"material": "amorphous As₃₈Ge₂₇Se₃₅", "family": "infrared chalcogenide glasses", "design": {"base": "Se", "second": "Ge", "second_percent": 27, "third": "As", "third_percent": 38, "fourth": null, "fourth_percent": 0}, "nominal_atomic_percent": {"As": 38.0, "Ge": 27.0, "Se": 35.0}, "method": "A learned potential (a NEP) cooled 6 melts of about 100 atoms (starting temperature 1200 K) at 0.7 K/ps, under 0.3 GPa, and another, PET-MAD, annealed them. r²SCAN+rVV10 then relaxed each glass's atoms and volume at 0 K. The melts were cooled under a load, which was chosen to bring six trial glasses near their measured densities. So fast a quench leaves more disorder than a real glass has, and the composition may really crystallise or unmix. VASP then calculated the cells in r²SCAN+rVV10 at one k-point, without spin. A cell counts as relaxed if no force is over 0.15 eV/Å. A learned potential proposes how the ions follow a strain or a field, and directions in which it slides are pinned. That can leave one cell's modulus a fifth too high. The moduli are Voigt's averages, an upper bound. Neighbours are counted within 0.4 Å of the sum of their covalent radii but not across four-membered rings, and their means are over the atoms. The mean bond length averages each kind of bond's median. The formation energy is from the elements' crystals and molecules, whose runs had their own cutoff and k-meshes, with no correction. The electrons' responses are plain r²SCAN's. The spectrum is of independent electrons on a finer mesh, with the empty bands raised by HSE06's shift. Tauc's line is fitted where α is 100,000 to 400,000 per cm. The index is at 1550 nm, from that spectrum alone. The index leaves out the defects' absorption, below the Tauc gap or under 0.25 eV in r²SCAN. A nearly gapless cell's index can be a fifth from the others'.", "check_against_measurements": {"summary": "Against measurements on chalcogenide films and glasses, this method's mean error, and its root-mean-square error in a change, were: density 3% low and 4% (32 cases, and 1 with no value); Young's modulus 14% low and 20% (32 cases); index 7% high and 11% (18 cases); dielectric constant κ 4% high and 24% (8 cases, and 2 with no value); Tauc gap 22% low and 29% (27 cases). Over amorphous materials of all sorts, they were 1% high and 2% for 50 bond lengths, and 1% high and 13% for 53 coordination numbers. Between like materials the Tauc gap did no better than predicting no change. There were too few cases to judge dielectric constant κ. No formation energy or thermal conductivity was compared.", "properties": {"density": {"bar": "met", "least_change_taken_as_resolved": "10%"}, "Young's modulus": {"bar": "missed, with an error in a change of 20%, against a bar of 13% and 44% for predicting no change", "least_change_taken_as_resolved": "22%"}, "refractive index": {"bar": "missed, with an error in a change of 11%, against a bar of 3.5% and 22% for predicting no change", "least_change_taken_as_resolved": "13%"}, "mean bond length": {"bar": "missed, with an error in a change of 2.7% among films, against a bar of 2% and 22% for predicting no change", "least_change_taken_as_resolved": "4%"}, "mean coordination number": {"bar": "missed, with an error in a change of 13% (15% among films), against a bar of 10% and 69% for predicting no change", "least_change_taken_as_resolved": "17%"}}, "failed": {"Tauc gap, between like materials": "an error in a change of 29%, against a bar of 9% and 24% for predicting no change"}}, "remarks": ["Tauc's line is fitted to the cells' mean r²SCAN spectrum of independent electrons, raised by that much, where α is 100,000 to 400,000 cm⁻¹."], "density_g_per_cm3": {"mean": 4.663, "standard_error": 0.033, "cells": 6}, "youngs_modulus_gpa": {"mean": 26.276, "standard_error": 0.71, "cells": 6}, "refractive_index": {"mean": 3.244, "standard_error": 0.062, "cells": 4}, "static_dielectric_constant": {"mean": 12.856, "standard_error": 0.574, "cells": 4}, "tauc_gap_ev": {"mean": 1.139, "standard_error": 0.046, "cells": 4}, "mean_coordination": {"mean": 2.907, "standard_error": 0.008, "cells": 6}, "mean_bond_length_angstrom": {"mean": 2.446, "standard_error": 0.004, "cells": 6}, "formation_energy_ev_per_atom": {"mean": -0.048, "standard_error": 0.004, "cells": 6}, "reuss_lower_bound_on_youngs_modulus_gpa": 24.316, "neighbours": {"As": {"As": {"number": 1.789, "median_distance_angstrom": 2.493}, "Ge": {"number": 0.877, "median_distance_angstrom": 2.48}, "Se": {"number": 0.36, "median_distance_angstrom": 2.425}}, "Ge": {"As": {"number": 1.235, "median_distance_angstrom": 2.48}, "Ge": {"number": 0.333, "median_distance_angstrom": 2.493}, "Se": {"number": 2.216, "median_distance_angstrom": 2.401}}, "Se": {"As": {"number": 0.39, "median_distance_angstrom": 2.425}, "Ge": {"number": 1.71, "median_distance_angstrom": 2.401}}}, "spectrum": {"note": "Near and below the gap it includes the defect states that so fast a quench leaves.", "photon_energy_ev": [0.1, 0.6, 1.1, 1.6, 2.1, 2.6, 3.1, 3.6, 4.1], "epsilon_2": [0.0, 0.0, 0.371, 2.242, 5.246, 7.603, 9.239, 10.57, 11.437]}, "notes_on_the_results": {"remarks": ["HSE06's highest filled and lowest empty levels at Γ, which may be a defect's, lie 1.17, 0.96, 1.05, 1.07 eV apart in the cells. It puts the six levels on each side of the gap 0.42 eV further apart, on average, than r²SCAN does.", "The cells' own indices are 3.359, 3.140, 3.340, 3.132, and those cells' mean density is 4.652 g/cm³."]}, "run_times": ["melt and quench on a learned NEP in LAMMPS, and an anneal on PET-MAD-S 1.6, 6 runs (100 atoms): 946 to 1,422 s each on 4 vCPUs (AMD EPYC).", "r²SCAN+rVV10 relaxation in VASP, 6 runs (100 atoms): 298 to 842 s each on 16 vCPUs (AMD EPYC, Intel Xeon).", "r²SCAN response to a field in VASP, 4 runs (100 atoms): 1,530 to 2,352 s each on 16 vCPUs (AMD EPYC).", "r²SCAN+rVV10 force constants in VASP, 4 runs (100 atoms): 448 to 685 s each on 16 vCPUs (AMD EPYC, Intel Xeon).", "r²SCAN+rVV10 elastic constants in VASP, 6 runs (100 atoms): 498 to 1,169 s each on 16 vCPUs (AMD EPYC).", "HSE06 levels in VASP, 4 runs (100 atoms): 92 to 198 s each on 16 vCPUs (AMD EPYC, Intel Xeon).", "r²SCAN optical spectrum in VASP, 4 runs (100 atoms): 435 to 594 s each on 16 vCPUs (AMD EPYC, Intel Xeon)."]}